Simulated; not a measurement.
{"formula": "LaNiO3", "space_group": "R-3c", "property": "electric field gradients and quadrupole couplings", "method": {"name": "r²SCAN+U (U = 2.4 eV on Ni)", "program": "our DFT code", "known_error": "In our tests on 74 crystals, none a known magnet or with a U, 83 quadrupole couplings lay typically 10% from the measured ones, but small ones can be far off, and in four salts with nearly degenerate d orbitals Fe's Mössbauer splittings were mostly 1.6 to 3 times too large."}, "notes": ["The gradients are for atoms at rest. Vzz is the tensor's principal value of largest size. A coupling is the size of eQVzz/h, for the isotope's tabulated quadrupole moment Q (Stone, IAEA, INDC(NDS)-0833, 2021).", "The gradient at Ni is less sure than the known error says. In our repeats of gradients over 0.3 × 10²¹ V/m² that passed our other checks, our DFT code's and VASP's sizes differed by over a quarter at 17 of 48 sites of Ni and 12 of 44 of Ir, against 4% of all others.", "The gradients are those of the magnetic state, whose order, uneven filling of the orbitals or slight distortion can give a site a gradient or an asymmetry that the structure's symmetry forbids. Where it makes a site's atoms differ, the largest is given. An NQR line leaves out the hyperfine field of that order, which would split it.", "The remaining notes are on the crystal's structure and ground state.", "r²SCAN+U can choose the wrong magnetic order, or give one to a crystal that really has none."], "caution": "Some of these results are doubtful; see the notes after them.", "values": {"sites": {"La": {"Vzz_1e21_V_per_m2": 5.42, "asymmetry": 0.0, "Vzz_axis": "along c", "isotope": "139La", "quadrupole_coupling_size_MHz": 27.0, "highest_NQR_line_MHz": 5.79}, "Ni": {"Vzz_1e21_V_per_m2": -0.34, "asymmetry": 0.0, "isotope": "61Ni", "quadrupole_coupling_size_MHz": 1.32, "highest_NQR_line_MHz": 0.661}, "O": {"Vzz_1e21_V_per_m2": 11.7, "asymmetry": 0.02, "isotope": "17O", "quadrupole_coupling_size_MHz": 7.21, "highest_NQR_line_MHz": 2.16}}}, "structure": {"cell": {"a": 5.484, "c": 13.115}, "sites": [["La", "6a", 0, 0, 0.25], ["Ni", "6b", 0, 0, 0], ["O", "18e", 0.446, 0, 0.25]], "relaxed_in": "r²SCAN+U (U = 2.4 eV on Ni)", "starting_structure": "a measured one from the Crystallography Open Database"}, "ground_state": {"method": "r²SCAN+U", "program": "our DFT code", "energy_above_hull_meV_per_atom": 0, "magnetic_order": "ferromagnetic"}, "notes_on_the_results": {"notes": ["At Ni and O, a coarser mesh of k-points may change the gradient by up to a quarter, or by 0.04 × 10²¹ V/m² where it is small.", "The remaining notes are on the crystal's structure and ground state.", "The Ni ions lie on a symmetry axis and, by a rough count from the net moment, may have their d level partly filled, and no run started from a Jahn–Teller distortion that alternates from ion to ion. So r²SCAN+U could have missed a gap that needs such a distortion, or an order of the orbitals or charges.", "The electrons with a U may settle in several states, and this is the lowest that a search found in this cell.", "The crystal comes out as a metal with its U, which suits insulators: a U favours moments, and an order of charges or orbitals that would open a gap can be missed."]}, "run_times": {"this_property": ["Our DFT code, r²SCAN+U single point with electric field gradients, 2 runs (10 atoms, spin-polarised): 20 s (12×12×12 k-mesh) and 1.8 min (15×15×15 k-mesh) on 16 vCPUs (AMD EPYC)."]}}